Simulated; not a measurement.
{"formula": "CoNi3Si4", "space_group": "P2_1/m", "property": "dilute substitutional solute", "of": {"solute": "S"}, "method": {"name": "r²SCAN supercell, relaxed in a fixed cell and corrected for its strain", "program": "dft", "known_error": "In pure non-magnetic metals, plain r²SCAN missed 22 measured heats of solution by 0.13 eV on average and up to 0.5, 32 changes of volume by 0.6 Å³ and up to 3.8, with transition metals' the worst, and 18 bindings with a vacancy by 0.07 eV and up to 0.2, and all three heats at saturation were 0.3 to 0.7 eV too high; no compound was checked."}, "notes": ["One atom of S took the place of one of Si or Ni or Co in a supercell of 96 atoms that repeats every 10.2 Å, and the atoms were relaxed in the fixed cell. Each of eight unlike sites was calculated.", "No site between the atoms was calculated. Each relaxation kept its starting symmetry, so a lower form with less would have been missed. Zero-point motion and the entropy of vibrations are left out.", "An element's sites are numbered in the order in which the structure lists them.", "The remaining notes are on the crystal's structure and ground state.", "r²SCAN puts the magnetic metals Cr, Fe and Co too low in energy beside many of their compounds, so one that has been made can seem unstable, most of all where that element is among its competing phases."], "values": {"replaces": "Si", "site": ["Si", "2e", 0.6812, 0.25, 0.2866], "heat_of_solution_from_its_element_eV": 0.44, "chemical_potential_of_the_replaced_atom_for_that_heat_from_its_element_eV": -0.31, "heat_of_solution_at_saturation_eV": 1.42, "change_of_volume_Å3_per_solute_atom": 1.6}, "structure": {"cell": {"a": 5.123, "b": 3.259, "c": 11.304, "beta": 90.16}, "sites": [["Co", "2e", 0.0051, 0.25, 0.1546], ["Ni", "2e", 0.0079, 0.25, 0.654], ["Ni", "2e", 0.506, 0.25, 0.0947], ["Ni", "2e", 0.507, 0.25, 0.5963], ["Si", "2e", 0.1712, 0.25, 0.9612], ["Si", "2e", 0.1805, 0.25, 0.4609], ["Si", "2e", 0.6812, 0.25, 0.2866], ["Si", "2e", 0.691, 0.25, 0.7926]], "relaxed_in": "r²SCAN", "starting_structure": "an ordered model of a disordered alloy, made by putting other elements into a structure from the Materials Project or the Crystallography Open Database and relaxing it with the learned potential PET-OMat"}, "ground_state": {"method": "r²SCAN", "program": "dft", "energy_above_hull_meV_per_atom": 9, "magnetic_order": "none"}, "notes_on_the_results": {"notes": ["Its heat of solution on Si3 is 0.44 eV, counted from orthorhombic S₈ (space group Fddd). That is for the growth of the host that favours the solute most, with a chemical potential, counted from the element at 0 K, of −0.31 eV for Si, in equilibrium with solid CoSi from the Materials Project and solid Ni₂Si from the Materials Project. It would be 0.47 eV on Si4, 0.47 eV on Si1, 0.57 eV on Si2, 2.51 eV on Ni3, 2.52 eV on Co, 2.70 eV on Ni2 and 2.80 eV on Ni1, in the growth that favours each. At saturation the heat on Si3 is 1.42 eV, with chemical potentials, counted from the elements at 0 K, of −0.98 eV for S and −0.31 eV for Si, in equilibrium with solid CoSi from the Materials Project, solid SiS₂ from the Materials Project and solid Ni₂Si from the Materials Project. The higher that is, the less dissolves.", "Relaxing moves the nearest atoms: 1 Co by 0.03 Å inwards; 5 Ni by 0.03 Å inwards on average; 2 Si by 0.09 Å outwards on average. By the cell's stress and the host's bulk modulus, each atom of S would swell the crystal by 1.6 Å³, or 13% of a mean atom's volume. No moment was put on the solute."]}, "run_times": {"this_property": ["Choice of a supercell: 2 s on 16 vCPUs (Intel Xeon).", "r²SCAN single point, 19 runs: from 29 s (16 atoms, 864 k-points) to 7.8 min (96 atoms, 144 k-points) on 16 vCPUs (AMD EPYC), summing to 93 min.", "r²SCAN relaxation in a fixed cell, 16 runs (96 atoms, 3×3×3 k-mesh): from 1.9 min (4 steps) to 7.2 min (9 steps) on 16 vCPUs (AMD EPYC), summing to 53 min.", "Together these used 39 vCPU-hours.", "Its runs, timed or not, include those on the perfect crystal, but not any shared ones behind its elements' energies and its competing phases."]}}